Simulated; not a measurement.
{"formula": "K3CePa3Se8", "space_group": "R-3m", "property": "plasma frequency and Fermi velocity", "method": {"name": "r²SCAN+rVV10", "program": "The DFT code and BoltzTraP2 26.3.1", "known_error": "In our tests on 28 metals, its plasma frequencies missed the measured ones by 13% in the median and were mostly too high, most of all in the magnets Fe and FeSn, at 1.7 and 2.6 times the measured."}, "notes": ["BoltzTraP2 interpolated the bands from 146 irreducible k-points. The sums over the Fermi surface are at 300 K, without spin–orbit coupling. The plasma frequency is Drude's, unscreened. All electrons are taken to have one mean free path λ, which isn't calculated. Correlations that make electrons heavier are left out.", "In reality an actinide's 5f bands are much changed by spin–orbit coupling and by correlation, which are left out, so these figures are only a rough guide wherever those bands reach the Fermi level.", "These are the figures of the magnetic order that is given, and can change much with that order.", "Where Ce's 4f states lie at the Fermi level, their correlation can make the real velocity and plasma frequency far lower.", "The remaining notes are on the crystal's structure and ground state.", "Few compounds of Pa have been made, so a missing competing phase is likelier than usual.", "r²SCAN leaves the 4f electron of trivalent Ce at the Fermi level, which can make an insulator a metal. A partly filled 4f shell has several states in r²SCAN, and a calculation can end in one that is up to 0.1 eV per atom above the lowest.", "A partly filled 5f shell has several states in r²SCAN, and a calculation can end in one that is up to 0.1 eV per atom above the lowest, with another gap and another ranking of the magnetic orders.", "r²SCAN puts the filled 5f levels of protactinium too high and the empty ones too low, which can close a gap, and then makes its magnetic order unreliable.", "r²SCAN+rVV10 can give a metal moments that are too large, or that the real one lacks, and can choose the wrong order."], "caution": "The crystal's structure or ground state is in some doubt; see the notes after the results.", "values": {"plasma_frequency_eV": 0.97, "rms_fermi_velocity_1e5_m_per_s": 1.58, "resistivity_times_mean_free_path_1e-16_ohm_m2": 85.8, "lowest_plasma_frequency_eV": 0.76, "highest_plasma_frequency_eV": 1.06, "resistivity_times_mean_free_path_along_best_axis_1e-16_ohm_m2": 72.4, "resistivity_times_mean_free_path_along_worst_axis_1e-16_ohm_m2": 136, "spin_polarisation_of_current_percent": 100}, "structure": {"cell": {"a": 8.426, "c": 23.007}, "sites": [["K", "9d", 0.5, 0, 0.5], ["Ce", "3a", 0, 0, 0], ["Pa", "9e", 0.5, 0, 0], ["Se", "6c", 0, 0, 0.2618], ["Se", "18h", 0.1628, 0.8372, 0.596]], "relaxed_in": "r²SCAN+rVV10", "starting_structure": "a calculated one from the Alexandria database"}, "ground_state": {"method": "r²SCAN+rVV10", "program": "dft", "energy_above_hull_meV_per_atom": 63, "magnetic_order": "ferromagnetic"}, "notes_on_the_results": {"notes": ["The plasma frequency is 1.06 eV in the ab plane and 0.76 along c, with a root mean square of 0.97.", "The resistivity times λ is 72.4 × 10⁻¹⁶ Ω m² in the ab plane and 136 along c, with a harmonic mean of 85.8.", "The mean plasma frequency is 0.97 eV for the majority spin and 0.00 eV for the minority spin, which add in squares. In these sums the two spins have 0.45 and 0.00 states per eV and atom. With one relaxation time, the current's spin polarisation is 100%, in favour of the majority spin.", "The remaining notes are on the crystal's structure and ground state.", "The ground state's moments on protactinium are the spins alone, without the orbital moments that spin–orbit coupling brings. The real moments on protactinium, and their order, may be quite different, or they may vanish.", "Spin–orbit coupling takes the ground state's density of states at the Fermi level from 0.47 to 0.61 per eV per atom."]}, "run_times": {"this_property": ["r²SCAN+rVV10 single point with band energies, 5 runs (15 atoms, 6×6×6 k-mesh, spin-polarised): from 86 s (bands at 28 k-points) to 13 min (bands at 320 k-points) on 16 vCPUs, summing to 20 min.", "BoltzTraP2, band interpolation and Boltzmann transport, 3 runs (15 atoms, 13 bands): from 3 s (28 irreducible k-points) to 4 s (146 irreducible k-points) on 4 vCPUs (AMD EPYC), summing to 11 s.", "Together these used 5.4 vCPU-hours."]}}